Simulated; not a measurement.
{"formula": "C26H10N4S4", "space_group": "P-1", "property": "band gap", "method": {"name": "HSE06, without phonons or spin–orbit coupling, but for the values that name the coupling", "program": "dft", "known_error": ""}, "notes": ["Coordinates of k are in the reciprocal axes of the conventional cell."], "values": {"band_gap_eV": 0.93, "gap_type": "indirect, but nearly direct", "valence_top_at": "zone-boundary point k = (0, 0.5, −0.5)", "conduction_bottom_at": "zone-boundary point k = (0.5, 0.5, −0.5)", "least_direct_gap_eV": 0.94, "least_direct_gap_at": "zone-boundary point k = (0.5, 0.5, −0.5)", "band_gap_with_spin_orbit_eV": 0.93}, "structure": {"cell": {"a": 7.468, "b": 7.75, "c": 9.176, "alpha": 101.64, "beta": 99.27, "gamma": 96.9}, "sites": [["C", "2i", 0.0371, 0.0307, 0.3634], ["C", "2i", 0.0634, 0.5164, 0.3664], ["C", "2i", 0.1141, 0.4433, 0.6129], ["C", "2i", 0.1347, 0.9405, 0.5926], ["C", "2i", 0.1647, 0.8616, 0.8304], ["C", "2i", 0.1709, 0.9709, 0.4542], ["C", "2i", 0.1733, 0.3712, 0.8636], ["C", "2i", 0.1733, 0.462, 0.4754], ["C", "2i", 0.2265, 0.3866, 0.7252], ["C", "2i", 0.2456, 0.8804, 0.7064], ["C", "2i", 0.2773, 0.8008, 0.9418], ["C", "2i", 0.4009, 0.3408, 0.7093], ["C", "2i", 0.4425, 0.7748, 0.9005], ["H", "2i", 0.1097, 0.5292, 0.2625], ["H", "2i", 0.2405, 0.7746, 0.0453], ["H", "2i", 0.2988, 0.9449, 0.4194], ["H", "2i", 0.3076, 0.4322, 0.4586], ["H", "2i", 0.4429, 0.2692, 0.0374], ["N", "2i", 0.1347, 0.3583, 0.9788], ["N", "2i", 0.4561, 0.6995, 0.3006], ["S", "2i", 0.0543, 0.0814, 0.1885], ["S", "2i", 0.4624, 0.8237, 0.7285]], "relaxed_in": "r²SCAN+rVV10", "starting_structure": "a measured one from the Crystallography Open Database"}, "ground_state": {"method": "r²SCAN+rVV10", "program": "dft", "energy_above_hull_meV_per_atom": 326, "band_gap_eV": 0.54, "magnetic_order": "none"}, "notes_on_the_results": {"notes": ["Spin–orbit coupling doesn't change the gap in r²SCAN on this structure, and so is taken not to change HSE06's.", "The remaining notes are on the crystal's structure and ground state.", "Its volume ends 6% smaller than in the measured structure from which it began. The calculation leaves out thermal and zero-point expansion."]}, "run_times": {"this_property": ["HSE06 single point with band energies (44 atoms, 36 k-points, bands at 7 k-points): 27 s on 32 vCPUs (AMD EPYC).", "r²SCAN single point, 2 runs (44 atoms): 6 s (18 k-points) and 19 s (96 k-points) on 16 vCPUs (AMD EPYC).", "r²SCAN single point with band energies, 3 runs (44 atoms, 48 k-points): from 13 s (bands at 60 k-points) to 28 s (bands at 179 k-points) on 16 vCPUs (AMD EPYC), summing to 55 s.", "r²SCAN+SOC single point with band energies (44 atoms, 36 k-points, with a search for the band edges over many further k-points): 21 s on 16 vCPUs (AMD EPYC).", "Together these used 41 vCPU-minutes.", "Of these, the runs added for a study of the band edges with spin–orbit coupling (methods run: r²SCAN, r²SCAN+SOC) used 27 vCPU-minutes.", "A calculation may also rest on runs that weren't added for it."]}}